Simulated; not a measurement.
{"formula": "LaFeRhGe2", "space_group": "I-4m2", "property": "relaxed structure and formation energy", "method": {"name": "r²SCAN", "program": "our DFT code", "known_error": "On magnetic metals in our tests, it missed measured formation enthalpies by 0.08 eV per atom and volumes by 2% on average. Its competing phases and elements may have used any of our builds. Put on one zero, their energies agreed within 0.13 meV per atom in nine of ten, but about one magnetic run in fifty ended in another state."}, "notes": ["A learned potential took the relaxation's first steps, and DFT finished it. No distortion of lower symmetry was looked for, except any that an order of spins or orbitals brings, so the crystal may be unstable against one.", "The hull is built from a list of measured and predicted phases of these elements, in the same method. Most of those were relaxed by a learned potential and then loosely by DFT, which in a few left the potential's cell as it was.", "In our tests the cohesive energies of 22 transition metals missed by 0.4 eV per atom on average, and a compound carries its elements' errors in proportion.", "The states at the Fermi level are averaged over about 0.1 eV.", "Our list of phases has no other structure of this formula, so none was compared.", "r²SCAN puts the magnetic metals Cr, Fe and Co too low in energy beside many of their compounds, so one that has been made can seem unstable, most of all where that element is among its competing phases. In our tests, the formation energies of CoSb, Co₂P, Zr₂Co, HfCo₂, FeGe, FeSi and Cr₃Si lay about 0.1 to 0.2 eV per atom above measured ones, but those of Pt's alloys with Cr or Fe (CrPt₃, FePt, FePt₃ and Fe₃Pt) lay about as far below.", "r²SCAN can give a metal moments that are too large, or that the real one lacks, and can choose the wrong order."], "caution": "Some of these results are doubtful; see the notes after them.", "structure": {"cell": {"a": 4.187, "c": 10.605}, "sites": [["La", "2a", 0, 0, 0], ["Fe", "2c", 0, 0.5, 0.25], ["Rh", "2d", 0, 0.5, 0.75], ["Ge", "4e", 0, 0, 0.3732]], "relaxed_in": "r²SCAN", "before_relaxation": {"source": "a calculated one, made by putting other elements into a structure from the Materials Project or the Crystallography Open Database and relaxing it with the learned potential PET-OMat", "space_group": "I-4m2", "cell": {"a": 4.188, "c": 10.409}, "sites": [["La", "2a", 0, 0, 0], ["Fe", "2c", 0, 0.5, 0.25], ["Rh", "2d", 0, 0.5, 0.75], ["Ge", "4e", 0, 0, 0.3671]]}}, "values": {"formation_energy_eV_per_atom": -0.685, "energy_above_hull_meV_per_atom": 60, "cohesive_energy_eV_per_atom": 5.04, "band_gap_eV": 0.0, "states_at_fermi_level_per_eV_per_atom": 0.44, "unenhanced_sommerfeld_coefficient_mJ_per_K2_per_mol_of_atoms": 1.05, "density_g_per_cm3": 7.91, "volume_Å3_per_atom": 18.59, "magnetic_order": "antiferromagnetic", "kind_of_order_is_decided_in_this_method": true, "net_moment_μB_per_formula_unit": 0.0, "dimensions_of_bonding": 3, "is_polar": false, "nearest_neighbours_Å": {"Fe–Ge": 2.47, "Rh–Ge": 2.47, "La–Ge": 3.25}, "neighbours": {"La": "8 Ge at 3.25 Å, 4 Fe at 3.38 Å and 4 Rh at 3.38 Å", "Fe": "4 Ge at 2.47 Å, 4 Rh at 2.96 Å and 4 La at 3.38 Å", "Rh": "4 Ge at 2.47 Å, 4 Fe at 2.96 Å and 4 La at 3.38 Å", "Ge": "2 Fe at 2.47 Å, 2 Rh at 2.47 Å, 1 Ge at 2.69 Å and 4 La at 3.25 Å"}, "lowest_mixture_of_other_formulas": [{"formula": "LaRhGe2", "space_group": "Cmcm", "share_of_atoms": 0.64, "formation_energy_eV_per_atom": -0.931, "structure_is_from": "the Materials Project"}, {"formula": "Fe15Ge", "space_group": "Cmmm", "share_of_atoms": 0.213, "formation_energy_eV_per_atom": -0.034, "structure_is_by_analogy": true}, {"formula": "La2RhGe3", "space_group": "P6/mmm", "share_of_atoms": 0.08, "formation_energy_eV_per_atom": -0.969, "structure_is_by_analogy": true}, {"formula": "LaRh2Ge2", "space_group": "I4/mmm", "share_of_atoms": 0.067, "formation_energy_eV_per_atom": -0.967, "structure_is_from": "the Materials Project"}], "energy_above_that_mixture_meV_per_atom": 60}, "repeats": [{"of": "relaxation and ground state", "report": ["VASP relaxed LaFeRhGe₂ again in r²SCAN, from our DFT code's structure but with its own starting spins, with VASP's own PAW files and energies of the elements. Our DFT code's values are in brackets.", "It has space group I-4m2, with a = 4.185 Å (4.187 Å), c = 10.623 Å (10.605 Å), and no atom shifted by more than 0.003 Å within the cell.", "Formation energy: −0.689 eV per atom (−0.685).", "Volume: 18.60 Å³ per atom (18.59).", "Gap: 0.00 eV (0.00).", "Net moment: 0.00 μB per formula unit (0.00).", "Largest site moment: 2.92 μB (2.90).", "Magnetism: antiferromagnetic, with no net moment. Spins are opposed in all of the Fe–Fe pairs at 4.18 Å and in none at 5.92 Å. The spins form alternating (110) layers, 3.0 Å apart. The moments within atomic spheres, whose radii are about 0.4 of each atom's shortest bond and so grow with it, are Fe ±2.92, Rh ±0.07 μB.", "This is the lowest state found from six collinear starts. On the structure relaxed from parallel spins, rougher runs with fewer k-points give the states these energies in meV per Fe, by the share of Fe–Fe pairs that are opposed: this order (all at 4.20 Å and half at 6.07 Å), −131; half at 4.20 Å and half at 6.07 Å, −74; parallel, 0; none at 4.20 Å and all at 6.07 Å, +6.2. With each relaxed and with the full k-points, this state lies 136 meV per Fe below parallel spins. The list leaves out the state without moments, which lies at +474.", "This order strains the crystal by up to 0.2%, which is averaged out in the structure above."], "run_times": {"this_calculation": ["The learned potential PET-OMat, finite-difference Hessian to precondition DFT's relaxation, 3 runs: from 7 s to 10 s (both of those: 5 atoms) on 4 vCPUs, summing to 26 s."]}}], "notes_on_the_results": {"notes": ["The formation energy is relative to double hcp La, ferromagnetic bcc Fe, fcc Rh and diamond Ge.", "In its magnetic order, a distortion strains the crystal by up to 0.3%, which is averaged out in the structure that is given."]}, "run_times": {"relaxation_and_ground_state": ["The learned potential PET-OMat, first guess at the structure, which DFT may not use (5 atoms): 6 s on 4 vCPUs (AMD EPYC).", "Our DFT code, r²SCAN single point, 7 runs: from 7 s (5 atoms, 512 k-points, light settings) to 43 s (10 atoms, 256 k-points, spin-polarised, light settings) on 4 vCPUs (AMD EPYC), summing to 2.8 min.", "Our DFT code, r²SCAN single point, 4 runs (10 atoms, spin-polarised): from 21 s (256 k-points, light settings) to 36 s (560 k-points) on 16 vCPUs (AMD EPYC), summing to 1.9 min.", "Our DFT code, r²SCAN relaxation (5 atoms, 400 k-points, spin-polarised, 6 steps): 28 s on 4 vCPUs (AMD EPYC).", "Our DFT code, r²SCAN relaxation, 4 runs (spin-polarised): from 22 s (10 atoms, 200 k-points, 5 steps) to 48 s (10 atoms, 240 k-points, 8 steps) on 16 vCPUs (AMD EPYC), summing to 2.1 min.", "Our DFT code, r²SCAN single point with band energies (10 atoms, 560 k-points, bands at 207 k-points, spin-polarised): 50 s on 16 vCPUs (AMD EPYC).", "Together these used 91 vCPU-minutes."]}}